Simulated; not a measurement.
{"formula": "Rb2Y2UTe6", "space_group": "C2/m", "property": "refractive index and optical absorption", "method": {"name": "r²SCAN+rVV10 by independent particles, moved to HSE06's gap, without excitons, local fields, phonons or spin–orbit coupling", "program": "dft", "known_error": "We have no test on magnets, and in our tests on 54 other crystals with direct gaps over 1.2 eV, it missed the refractive index measured below the gap by 3% on average."}, "notes": ["Spin–orbit coupling, which is left out, splits a partly filled f shell, and may change the gap and this spectrum markedly.", "The onsets share the error of HSE06's gap. We have no test on such magnets, and in our tests on four magnetic dioxides of actinides HSE06 missed the measured gap by 0.3 eV on average.", "The remaining notes are on the crystal's structure and ground state.", "A partly filled 5f shell has several states in r²SCAN, and a calculation can end in one that is up to 0.1 eV per atom above the lowest, with another gap and another ranking of the magnetic orders.", "The ground state's moments on uranium are the spins alone, without the orbital moments that spin–orbit coupling brings. The real moments on uranium, and their order, may be quite different, or they may vanish.", "With moments on an open 5f shell, the gap in r²SCAN+rVV10 was typically one to two thirds of HSE06's in our tests, both without spin–orbit coupling, which may narrow them.", "With spin–orbit coupling a gap in r²SCAN+rVV10 is usually too narrow, so it needn't be nearer the real one than the gap without.", "r²SCAN+rVV10 can choose the wrong magnetic order, or give one to a crystal that really has none."], "caution": "Some of these results are doubtful; see the notes after them.", "structure": {"cell": {"a": 7.632, "b": 13.227, "c": 9.017, "beta": 106.51}, "sites": [["Rb", "4g", 0, 0.1668, 0], ["Y", "4h", 0, 0.3322, 0.5], ["U", "2c", 0, 0, 0.5], ["Te", "4i", 0.266, 0, 0.2992], ["Te", "8j", 0.2354, 0.1645, 0.7025]], "relaxed_in": "r²SCAN+rVV10", "starting_structure": "a calculated one from the Alexandria database"}, "values": {"refractive_index_at_long_wavelengths": 2.38, "electronic_permittivity": 5.68, "refractive_index_at_589_nm": 2.62, "refractive_index_at_589_nm_by_polarisation": {"perpendicular to the ab plane": 2.37, "at 26° from b": 2.72, "at 26° from a": 2.76}, "birefringence_at_long_wavelengths": 0.228, "birefringence_at_589_nm": 0.392, "abbe_number": null, "onset_of_direct_absorption_at_1_per_μm_eV": 2.5, "onset_above_band_gap_eV": 0.56, "onset_of_direct_absorption_at_10_per_μm_eV": 2.64, "direct_absorption_at_589_nm_per_μm": 0.7, "efficiency_of_an_ideal_solar_cell_0.5_μm_thick_by_direct_absorption_percent": 12.7}, "ground_state": {"method": "r²SCAN+rVV10", "program": "dft", "energy_above_hull_meV_per_atom": 34, "magnetic_order": "antiferromagnetic"}, "notes_on_the_results": {"notes": ["Every transition is moved up by 1.20 eV, which makes the least direct gap 1.98 eV, as in HSE06. The band gap in HSE06 is 1.93 eV, and without phonons nothing is absorbed between the two.", "The transition across r²SCAN+rVV10's least direct gap is forbidden or nearly so: its Kane energy 2|p|²/m is under 0.01 eV. The first transition at that point whose mean Kane energy is 1 eV or more lies 1.69 eV higher.", "Direct absorption that is under 1 per μm, but can still matter in a thick piece, begins at the least direct gap of 1.98 eV.", "Some polarisation reaches 1 per μm at 2.02 eV, but from 2.22 to 2.48 eV none does, and only at 2.68 eV do they all. The first polarisation lies at 30° from a and the last perpendicular to the ab plane, 88° apart. In between, the strongest absorption falls back to 0.00 per μm, at 2.40 eV.", "Up to 9 eV, the mean ε₂, smoothed by 0.1 eV, has peaks of 2.6 at 3.0 eV, 7.8 at 4.2 eV and 7.8 at 6.4 eV.", "Light of 589 nm lies above the direct gap, so the index there is the real part of a complex one, which we haven't tested and which can change fast with the wavelength. The mean index rises by 0.4268 from 656 to 486 nm, for an Abbe number of 3.8, which doesn't count, since the crystal absorbs at or near those wavelengths.", "Sunlight (AM1.5G) offers 16.1 mA/cm² above the band gap of 1.93 eV, of which a film 500 nm thick on a mirror, with no reflection at its front, absorbs 8.5. With only the radiative loss of a perfect absorber with that gap, a film's efficiency would be 12.7%. That is as uncertain as the absorption near the edge.", "The shift exceeds the gap that it corrects, so the strength of the absorption near the edge is uncertain. Where that absorption is strong, the index is uncertain too, even at long wavelengths. In a magnet one shift for all transitions is crude, and those within an ion's own shell, which colour many such crystals, are missing. With uranium, spin–orbit coupling could lower the edge by anything from almost nothing to about 1.2 eV, and no value from this spectrum is corrected for that. If p, d or f levels of uranium and Te form a band edge, spin–orbit coupling mixes them, which can brighten a weak or forbidden transition, though not one that parity forbids, and can shrink the spread between polarisations. r²SCAN+rVV10 misplaces the f levels of uranium, so the transitions from or to them are unreliable.", "A weaker band lies below the main absorption, and the onset at 1 per μm may be either's.", "The remaining notes are on the crystal's structure and ground state.", "The ground state's band edges weren't searched for again with spin–orbit coupling, so its gap with that may be too wide."]}, "run_times": {"this_property": ["HSE06 single point with band energies, with its SCF unconverged, 2 runs (22 atoms, 8 k-points, bands at 4 k-points, spin-polarised): 2.2 to 5.5 min each on 32 vCPUs.", "PBEsol+U single point, 2 runs (22 atoms, 4 k-points, spin-polarised): 35 s to 5.3 min each on 4 vCPUs (AMD EPYC).", "PBEsol+U search for the lowest filling of the orbitals (22 atoms, 4 k-points, spin-polarised, light settings): 5.5 min on 4 vCPUs (AMD EPYC).", "HSE06 single point with band energies (22 atoms, 8 k-points, bands at 4 k-points, spin-polarised): 39 min on 32 vCPUs (AMD EPYC).", "r²SCAN+rVV10 single point with independent-particle optics, 2 runs (22 atoms, 48 k-points, spin-polarised): 19 min (1 k-point for the optics, 83 empty bands) and 54 min (189 empty bands, k·p interpolation between the k-points) on 16 vCPUs.", "Together these used 45 vCPU-hours."]}}